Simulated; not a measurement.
{"formula": "BeSiAsP", "space_group": "I2_12_12_1", "property": "point defect", "of": {"defect": "As vacancy"}, "method": {"name": "DD-RSH-CAM supercell at one k-point, with the atoms held where r²SCAN left them after a search in PBEsol, and corrected for its size", "program": "VASP 6.6.1, with our DFT code for the band gap and the permittivities, and pydefect 0.10.1 for the correction", "known_error": "Seven anion vacancies' levels were 0.2 eV from measured ones on average."}, "notes": ["Charges from +3 to −1 were calculated, in a supercell of 48 atoms whose images lie 9.8 Å apart. There, at one mean-value k-point, away from Γ, VASP relaxed twelve defect structures with PBEsol, and then, with r²SCAN, the best at each charge that the defect held. A relaxation stops, often at its first step in the second functional, once it is predicted to gain under 4 meV more in the first or 8 meV in the second, and that gain is counted. One that runs out of steps may have up to 50 meV left. The size correction (after Kumagai and Oba) uses a static permittivity of 10.1 to 10.5 by axis.", "The remaining notes are on the crystal's structure and ground state.", "The gap in r²SCAN is typically 20 to 30% too narrow, by our tests."], "caution": "Some of these results are doubtful; see the notes after them.", "structure": {"cell": {"a": 5.221, "b": 5.233, "c": 10.416}, "sites": [["Be", "4c", 0, 0.25, 0.119], ["Si", "4c", 0, 0.25, 0.6213], ["As", "4a", 0.7692, 0, 0.25], ["P", "4b", 0.25, 0.0107, 0]], "relaxed_in": "r²SCAN", "starting_structure": "a calculated one from the Open Quantum Materials Database"}, "values": {"host_band_gap_eV": 1.6, "stable_charges": [1, 0, -1], "transition_levels": [{"charges": "+1/0", "above_valence_band_eV": 0.88, "below_conduction_band_eV": 0.71}, {"charges": "0/-1", "above_valence_band_eV": 1.45, "below_conduction_band_eV": 0.15}]}, "ground_state": {"method": "r²SCAN", "program": "our DFT code", "energy_above_hull_meV_per_atom": 8, "magnetic_order": "none"}, "notes_on_the_results": {"notes": ["VASP then ran DD-RSH-CAM on three of the defect's structures and on the perfect cell, with the atoms held. Those are the states that were stable in r²SCAN or might become so, and the hybrid hasn't tested any other charge. The valence-band top is the perfect cell's highest level, moved by r²SCAN's step from its k-point to the true top, and the gap of 1.6 eV is DD-RSH-CAM's by our DFT code. DD-RSH-CAM's share of exact exchange falls from 100% at short range to 11% at long range, which is the inverse of the crystal's electronic permittivity, and is half way between at 0.4 Å.", "As the Fermi level rises through the gap, the defect's charge goes from +1 to 0, then −1. (+1/0) lies 0.88 eV above the valence-band top and 0.71 eV below the conduction-band bottom. (0/−1) lies 1.45 eV above the valence-band top and 0.15 eV below the conduction-band bottom.", "Counting from the valence-band top, the study from r²SCAN's energies, in HSE06's gap of 1.5 eV, has (+1/0) at 0.84 eV; (0/−1) at 1.42 eV. That puts (+1/0) 0.68 eV and (0/−1) 0.11 eV below HSE06's conduction-band bottom.", "At a charge of +1, its 2 nearest Be (at first 2.24 Å away) move about 0.25 Å outwards, and its 2 nearest Si (at first 2.34 Å away) move about 0.2 Å inwards. At a charge of 0, with one unpaired electron and 52% of the atoms' spin on two Si, its 2 nearest Be (at first 2.24 Å away) move about 0.15 Å outwards, and its 2 nearest Si (at first 2.34 Å away) move about 0.25 Å inwards. At a charge of −1, its 2 nearest Be (at first 2.24 Å away) move about 0.2 Å inwards, and its 2 nearest Si (at first 2.34 Å away) move about 0.35 Å inwards.", "Another form of this crystal is 5 meV per atom lower, so this one may be unstable to a distortion that this supercell can't hold."]}, "run_times": {"this_property": ["Our DFT code, r²SCAN DFPT permittivity and Born charges with their ground state (8 atoms, 144 k-points, 9×9×9 k-mesh for the density and further k-points of its own for the field's response): 28 s on 16 vCPUs (AMD EPYC).", "Our DFT code, RPA@r²SCAN dielectric matrix at one q-point with its ground state (8 atoms, 9 k-points, 1,277 empty bands, 150 eV screening cutoff): 27 s on 16 vCPUs (AMD EPYC).", "Our DFT code, DD-RSH-CAM single point (8 atoms, 5×5×5 k-mesh): 47 s on 16 vCPUs (AMD EPYC).", "Our DFT code, DD-RSH-CAM's screened stand-in single point with band energies, 2 runs (8 atoms, 5×5×5 k-mesh): 45 s (bands at 1 k-point) and 54 s (bands at 2 k-points) on 16 vCPUs (AMD EPYC).", "Our DFT code, r²SCAN single point (8 atoms, 72 k-points): 6 s on 4 vCPUs (AMD EPYC).", "Our DFT code, HSE06 single point with band energies, 2 runs (8 atoms, 5×5×5 k-mesh): 47 s (bands at 2 k-points) and 49 s (bands at 1 k-point) on 16 vCPUs (AMD EPYC).", "Our DFT code, r²SCAN single point with band energies (8 atoms, 128 k-points, bands at 4 k-points): 9 s on 4 vCPUs (AMD EPYC).", "Our DFT code, r²SCAN DFPT Γ-point phonons, permittivity and Born charges with their ground state (8 atoms, 144 k-points, 9×9×9 k-mesh for the density and further k-points of its own for the field's response): 36 s on 16 vCPUs (AMD EPYC).", "pydefect, finite-size charge corrections, 13 runs: 1 to 2 s each on 4 vCPUs (AMD EPYC), summing to 25 s.", "Its runs, timed or not, include those on the perfect crystal, and the semilocal search for the defect's structures."]}}